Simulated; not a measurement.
{"formula": "Ag3Zn2Al2", "space_group": "P-1", "property": "Bader charges", "method": {"name": "r²SCAN, with Bader's analysis of the density", "program": "our DFT code", "known_error": "In our tests on over 100 crystals, our DFT code's and VASP's mean charges of an element differed by 0.01 e in the median, and by about 0.3 e at most, in perchlorates, where our DFT code's match a calculation with all the electrons."}, "notes": ["Sites are numbered by element in the order of the structure's list, and are given only where an element's atoms differ by 0.05 e or more.", "A Bader charge is not an oxidation state: in a salt it's usually smaller, and in an alloy it also counts how the atoms share the space.", "Our own script averages the atoms' charges, and gives any maximum of the density on a bond between two like atoms of a non-metal or metalloid to those atoms.", "Electrons between the atoms, as in an electride, count as an atom's unless the density has a maximum there.", "The remaining notes are on the crystal's structure and ground state.", "The crystal's structure is within 0.1 Å of space group C2/m."], "values": {"mean_charges_e": {"Ag": -0.49, "Zn": -0.1, "Al": 0.83}, "charges_of_unlike_sites_e": {"Ag1": -0.37, "Ag2": -0.55}, "mean_basin_volumes_Å3": {"Ag": 18.8, "Zn": 15.3, "Al": 12.3}}, "structure": {"cell": {"a": 2.98, "b": 6.171, "c": 6.722, "alpha": 111.15, "beta": 90.17, "gamma": 103.71}, "sites": [["Ag", "1a", 0, 0, 0], ["Ag", "2i", 0.2769, 0.5547, 0.842], ["Zn", "2i", 0.4336, 0.8648, 0.2892], ["Al", "2i", 0.1418, 0.2808, 0.4244]], "relaxed_in": "r²SCAN", "starting_structure": "a calculated one from the Alexandria database"}, "ground_state": {"method": "r²SCAN", "program": "our DFT code", "energy_above_hull_meV_per_atom": 30, "magnetic_order": "none"}, "run_times": {"this_property": ["Our DFT code, r²SCAN single point with Bader charges (7 atoms, 864 k-points): 20 s on 16 vCPUs (AMD EPYC)."]}}